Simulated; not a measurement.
{"reaction": "[BMe2(NMe2)]2 → 2 BMe2(NMe2)", "what": "Splitting the dimer of (dimethylamino)dimethylborane, in the gas", "ligands": {"Me": "methyl", "NMe2": "dimethylamido"}, "about": "Each species is calculated as one uncharged molecule in vacuum, in its lowest form found, whatever its form in a real solid, liquid or vapour. Molecules are chosen to fill series, and some have never been made.", "series": ["Splitting the dimer of MMe2(NMe2), in the gas", "Splitting the dimer of B(NMe2)Z2, in the gas", "Splitting the dimer of BMe2Z, in the gas"], "method": {"program": "The DFT code, in Gaussian basis sets, with all electrons and scalar relativity (X2C).", "structures": "Shapes, conformers and spins were searched with the learned potential OrbMol-v2. The lowest few of each spin were then relaxed in PBE0-D3(BJ), which also gave the harmonic vibrations. That used x2c-TZVPPall on C and H, and the energies' basis on other atoms.", "energies": "Single points on those structures, each with a search for lower electronic states, in x2c-TZVPPall (quadruple zeta from K on) with added diffuse functions, and with no counterpoise correction. Open shells are unrestricted, and so is a singlet where that lowers it. Each species has the spin that is lowest in ωB97M-V, which is the main method. ωB97M(2) is a double hybrid.", "CCSD(T)": "On restricted Hartree–Fock orbitals, in x2c-TZVPPall, plus MP2's change on going to x2c-QZVPPall with added diffuse functions. Hf to Hg instead have cc-pwCVTZ-PP and cc-pwCVQZ-PP, with core potentials. The valence is correlated, with any shells just under it, and the rest is frozen. It isn't extrapolated to a complete basis.", "thermal_terms": "An ideal gas at 1 bar, of rigid rotors with PBE0-D3(BJ)'s unscaled harmonic vibrations. The entropy of modes under about 100 cm⁻¹ is damped by Grimme's formula. Only one conformer counts, so entropies and free energies of floppy molecules are rough. All the methods share these terms, and the spin–orbit shift.", "charges_and_bond_orders": "Intrinsic charges and spin populations come from the DFT code's own form of intrinsic atomic orbitals, and bond orders are Wiberg–Mayer indices in similar orbitals.", "spin_orbit_coupling": "Only degenerate radicals' first-order lowering is counted, from their PBE0 orbitals, or for a free atom from the DFT code's built-in PBE atom."}, "check_against_measurements": "This reaction counts as unchecked, as the check had too few cases like it. On 20 measured enthalpies of splitting dimers (halides of Li, Na, K, Al, Ga, In, Sn and Fe, and Al2Me6), ωB97M-V is off by a mean of 5 kJ/mol (3.1%), and passes the marks that were set beforehand.", "check_of_the_search": "Of 139 random reactions that were searched again, with 2.5 times the effort and other random starts, 0 of 263 species and 2 of 32 saddles came out over 4 kJ/mol lower. The largest fall in a barrier was 41 kJ/mol (13%). The reaction enthalpies moved by a mean of 0.1 kJ/mol (0.04%). That leaves out 1 whose repeat hadn't ended.", "products_less_reactants": {"enthalpy_at_298_K_kJ_per_mol": {"ωB97M-V": 49.4, "PBE0-D3(BJ)": 42.9, "r²SCAN-D4": 36.4, "ωB97M(2)": 52.1, "CCSD(T)": 56.6}, "agreement": "The 5 values agree on its sign. They span 20 kJ/mol, or 41% of ωB97M-V's.", "its_parts_kJ_per_mol": {"ωB97M-V electronic energy": 59.9, "spin–orbit shift": 0.0, "PBE0-D3(BJ) zero-point energy": -19.1, "heating to 298 K": 8.6}, "PBE0-D3(BJ)_entropy_at_298_K_J_per_mol_K": 267, "ωB97M-V_Gibbs_energy_at_1_bar_kJ_per_mol": {"298 K": -30, "500 K": -81, "700 K": -130}, "D3(BJ)_dispersion's_part_of_PBE0's_value_kJ_per_mol": 41.6}, "ceilings_on_the_rate": {"method": "A rough ceiling, as no path was searched: the equilibrium constant, times the rate at which the two products would rejoin if every collision of hard spheres 5 Å across did so, and at most kT/h. A barrier to rejoining, a change of spin or the need to line up makes the real rate lower, perhaps by powers of ten. It's the forward rate alone, in the high-pressure limit, so a small molecule at a reactor's pressure can be far slower, and a surface far faster. The rates aren't checked against measurements, and an error of 10 kJ/mol changes one 8-fold at 300 °C. The methods share their entropies, whose error can be tenfold too, and isn't in the spread.", "200 °C": "In every method it's at the cap that kT/h sets, 10^13.0 per s, so the energies don't limit it.", "300 °C": "In every method it's at the cap that kT/h sets, 10^13.1 per s, so the energies don't limit it.", "400 °C": "In every method it's at the cap that kT/h sets, 10^13.1 per s, so the energies don't limit it."}, "species": [{"species": "[BMe2(NMe2)]2", "name": "(dimethylamino)dimethylborane dimer", "formula": "C8H24B2N2", "spin": "singlet", "starts_relaxed": {"by the learned potential": 64, "by DFT, until clearly higher": 2}, "in_PBE0-D3(BJ)": {"bonds_to_the_centre": [{"ligand": "Me", "count": 4, "distances_Å": {"B–C": 1.608}, "bond_order": 0.97, "relaxed_force_constant_N_per_m": 317, "ligand's_intrinsic_charge_e": -0.18}, {"ligand": "NMe2", "count": 2, "binds": "bridging", "distances_Å": {"B–N": [1.632, 1.632]}, "sum_of_those_bonds'_orders": 1.45, "ligand's_intrinsic_charge_e": 0.1}], "angles_degrees": {"C–B–C": [110], "C–B–N": [113, 115], "N–B–N": [91]}, "distance_between_the_centres_Å": 2.254, "bond_order_between_the_centres": 0.04, "centre's_charge_e": {"intrinsic": 0.26, "Bader": 2.02}, "dipole_moment_D": 0.75, "highest_filled_level_eV": -7.19, "orbital_gap_eV": 6.92, "zero_point_energy_kJ_per_mol": 865.5, "entropy_at_298_K_J_per_mol_K": 477, "strongest_harmonic_infrared_bands_[cm⁻¹,km/mol]": [[1035, 213], [1043, 180], [1332, 182], [3102, 124], [3111, 154]], "atoms_Å": "B 0.000 0.000 0.000; C 0.641 0.594 1.350; H 0.211 0.089 2.220; H 0.376 1.651 1.454; H 1.726 0.529 1.450; C -1.598 0.181 0.027; H -1.850 1.241 0.141; H -2.156 -0.183 -0.838; H -2.014 -0.321 0.906; C 1.130 -2.246 0.779; N 0.510 -1.515 -0.325; C -0.516 -2.391 -0.896; H 1.575 -3.174 0.410; H 1.905 -1.653 1.250; H 0.377 -2.498 1.530; H -1.261 -2.638 -0.136; H -0.060 -3.315 -1.258; H -1.024 -1.913 -1.727; B 1.523 -0.858 -1.423; C 1.500 -1.564 -2.868; H 2.121 -0.996 -3.569; H 1.956 -2.557 -2.804; H 0.526 -1.695 -3.344; C 3.036 -0.755 -0.888; H 3.481 -1.753 -0.835; H 3.182 -0.291 0.090; H 3.645 -0.192 -1.601; C -0.178 0.816 -2.468; N 0.730 0.565 -1.345; C 1.553 1.763 -1.187; H -0.805 1.684 -2.255; H -0.826 -0.036 -2.647; H 0.395 1.007 -3.377; H 2.116 1.954 -2.104; H 0.917 2.629 -0.984; H 2.252 1.647 -0.368"}}, {"species": "BMe2(NMe2)", "name": "(dimethylamino)dimethylborane", "formula": "C4H12BN", "spin": "singlet", "starts_relaxed": {"by the learned potential": 24, "by DFT, until clearly higher": 1}, "in_PBE0-D3(BJ)": {"bonds_to_the_centre": [{"ligand": "Me", "count": 2, "distances_Å": {"B–C": 1.579}, "bond_order": 1.01, "relaxed_force_constant_N_per_m": 358, "ligand's_intrinsic_charge_e": -0.15}, {"ligand": "NMe2", "count": 1, "distances_Å": {"B–N": 1.405}, "bond_order": 1.34, "relaxed_force_constant_N_per_m": 615, "ligand's_intrinsic_charge_e": -0.01}], "angles_degrees": {"C–B–C": [117], "C–B–N": [120, 123]}, "centre's_charge_e": {"intrinsic": 0.32, "Bader": 2.05}, "dipole_moment_D": 1.2, "highest_filled_level_eV": -6.94, "orbital_gap_eV": 6.73, "zero_point_energy_kJ_per_mol": 423.2, "entropy_at_298_K_J_per_mol_K": 372, "strongest_harmonic_infrared_bands_[cm⁻¹,km/mol]": [[1188, 78], [1340, 98], [1563, 135], [3013, 151], [3050, 77]], "atoms_Å": "B 0.000 0.000 0.000; C -0.668 -0.616 1.291; H -1.332 -1.435 0.995; H -1.325 0.133 1.746; H -0.009 -0.993 2.073; C -0.968 0.544 -1.134; H -2.018 0.418 -0.864; H -0.812 1.609 -1.333; H -0.816 0.028 -2.088; C 2.017 0.639 -1.349; N 1.392 0.079 -0.173; C 2.380 -0.377 0.775; H 1.271 0.981 -2.061; H 2.652 -0.104 -1.844; H 2.656 1.490 -1.083; H 1.910 -0.797 1.659; H 3.023 -1.144 0.329; H 3.027 0.450 1.090"}}], "notes_on_the_results": {"remarks": ["The dimer is bridged by 2 NMe2."]}, "run_times": ["search over shapes, conformers and spins, with the learned potential OrbMol-v2, 2 runs (18 to 36 atoms): 61 to 454 s each on 4 vCPUs (AMD EPYC).", "PBE0-D3(BJ) relaxations and vibrations, in the DFT code (36 atoms): 251 s on 16 vCPUs (AMD EPYC).", "single points in four functionals, with PBE0's charges and bond orders, in the DFT code (36 atoms): 204 s on 16 vCPUs (AMD EPYC).", "PBE0-D3(BJ) relaxations and vibrations, in the DFT code (18 atoms): 76 s on 8 vCPUs (AMD EPYC).", "single points in four functionals, with PBE0's charges and bond orders, in the DFT code (18 atoms): 68 s on 8 vCPUs (AMD EPYC).", "CCSD(T) in a triple-zeta basis, and MP2 in a quadruple-zeta one, in the DFT code (36 atoms): 74 s on one H200.", "CCSD(T) in a triple-zeta basis, and MP2 in a quadruple-zeta one, in the DFT code (18 atoms): 110 s on 16 vCPUs (AMD EPYC)."]}